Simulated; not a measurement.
{"formula": "NbMn2Al5", "space_group": "I4/mmm", "property": "Bader charges", "method": {"name": "r²SCAN, with Bader's analysis of the density", "program": "our DFT code", "known_error": "In our tests on over 100 crystals, our DFT code's and VASP's mean charges of an element differed by 0.01 e in the median, and by about 0.3 e at most, in perchlorates, where our DFT code's match a calculation with all the electrons."}, "notes": ["Sites are numbered by element in the order of the structure's list, and are given only where an element's atoms differ by 0.05 e or more.", "A Bader charge is not an oxidation state: in a salt it's usually smaller, and in an alloy it also counts how the atoms share the space.", "Our own script averages the atoms' charges, and gives any maximum of the density on a bond between two like atoms of a non-metal or metalloid to those atoms.", "Electrons between the atoms, as in an electride, count as an atom's unless the density has a maximum there.", "The remaining notes are on the crystal's structure and ground state.", "r²SCAN can give a metal moments that are too large, or that the real one lacks, and can choose the wrong order."], "structure": {"cell": {"a": 3.888, "c": 15.349}, "sites": [["Nb", "2a", 0, 0, 0], ["Mn", "4e", 0, 0, 0.2454], ["Al", "2b", 0, 0, 0.5], ["Al", "8g", 0, 0.5, 0.1369]], "relaxed_in": "r²SCAN", "starting_structure": "a calculated one from the Alexandria database"}, "values": {"mean_charges_e": {"Nb": -0.5, "Mn": -0.86, "Al": 0.45}, "charges_of_unlike_sites_e": {"Al1": 0.12, "Al2": 0.53}, "mean_basin_volumes_Å3": {"Nb": 20.7, "Mn": 16.3, "Al": 12.5}}, "ground_state": {"method": "r²SCAN", "program": "our DFT code", "energy_above_hull_meV_per_atom": 35, "magnetic_order": "ferromagnetic"}, "run_times": {"this_property": ["Our DFT code, r²SCAN single point with Bader charges (8 atoms, 784 k-points, spin-polarised): 44 s on 4 vCPUs (AMD EPYC)."]}}